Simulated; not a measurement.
{"step": "Ni(CH2CHCH2)* + O* → Ni(CH2CHCH)* + OH*", "face": "Ni(111)", "about": "Part of a network of reactions for the thermal atomic layer deposition of Ni on itself. The slab was cut from the crystal at rev-vdW-DF2's lattice (a = 3.497 Å), and is 6.1 Å thick, with its lowest 50% of atoms held. It's a magnet in rev-vdW-DF2, with up to 0.7 μB on an atom, and the learned potentials that proposed its structures take no spin. In rev-vdW-DF2's tests of this slab with Cl, CO and an adatom, a finer k-mesh than the energies' moved an energy of adsorption by up to 0.01 eV (0.8%), a wider cell (where the site was the same) by 0.007 eV (0.4%), and more held layers by 0.01 eV (0.6%), where the percentages are of those energies' mean size. r²SCAN+rVV10 makes the clean slab a stronger magnet than rev-vdW-DF2 does (0.81 μB an atom against 0.65), and can stand apart on it: counted from CH₄ and H₂, it puts a C atom 0.48 eV higher, against at most 0.13 on the pure metals without spin.", "method": "Plane-wave PAW DFT in our DFT code. rev-vdW-DF2 made the structures and vibrations, from starts that learned potentials proposed, and r²SCAN+rVV10, optB88-vdW and RPBE are single points on those structures. optB88-vdW is close kin to rev-vdW-DF2, so their agreement shows little, and RPBE has no dispersion, so it binds large fragments too weakly. A star marks what is adsorbed. Each fragment is alone in its cell on a clean face, where a film that grows is crowded and rough. Energies are electronic, with no zero-point energy unless they say so. The slab is Ni64, with its lowest 32 atoms held, in a cell of 0.85 nm² by 22.5 Å, with a dipole correction. Its k-mesh is 2×2 shifted for structures and 3×3 shifted for energies, which are extrapolated from a Gaussian smearing of 0.2 eV. Each energy had a search for lower electronic states. rev-vdW-DF2's also tested for a magnet, and the other methods have spin only where it found one. Wavenumbers are with the slab held still, so by the reduced mass the stretch of a bond to one of its atoms is too low, by up to about half where that atom is much the lighter. Reactants and products are each at their lowest found, and apart, from runs that aren't among those timed here. Atoms count as bonded within 1.22 times the sum of their covalent radii plus 0.1 Å, and hollows of different stacking aren't told apart.", "search": "The learned potential PET-MAD began 18 scans and 40 guesses with the bonds half made, and refined the lowest, which it also tried at 24 other places. Another learned potential climbed from 32 copies of the lowest tops. DFT tried 4 of the lowest paths, and a lower one may exist. Moves between sites and conformers are taken to be faster than the step. One calculator jumped between all these structures, which is the likely cause of any warning on its trajectory's energy.", "known_errors": ["Against 15 barriers of small molecules on Ru, Rh, Ir and NiAl, derived from measurements (three are those of functionals that match molecular beams, one of them RPBE), the mean absolute error was 0.41 eV (46% of the mean size) in rev-vdW-DF2, 0.50 (55%) in r²SCAN+rVV10, 0.35 (39%) in optB88-vdW and 0.16 (18%) in RPBE. On average rev-vdW-DF2 put the 7 from the gas 0.56 eV (77%) too low, the 5 splittings on the surface 0.29 eV (31%) too low and the 3 recombinations 0.28 eV (22%) too high. In rev-vdW-DF2, 29 differences between them of over 0.2 eV (0.87 on average) were 58% off, and 86% had the right sign. So rev-vdW-DF2 missed our pass mark (0.2 eV and 25%, with differences under 50% off and 85% right in sign). RPBE met it. Trends between faces are barely tested. No measured case had a halogen, a precursor or a large ligand, or was on Mo or a silicide.", "In all 26 whole reactions that were checked against tabulated enthalpies (of metal halides, carbonyls and RuO₄), all four methods put the way from the gaseous precursor to the film too far uphill, by a mean 1.6 to 1.9 eV a molecule (47% to 57% of the mean size). Their spread doesn't show this error, and how it's shared among the steps is unknown.", "A random 162 steps were searched again on PET-MAD alone, about three times as hard and from another seed. In rev-vdW-DF2 its top was over 0.1 eV lower (about 14% of a typical barrier) in 24, and that much higher in 11. Only 10 of the lower ones were converged saddles that lead to the products, and those were at most 0.5 eV lower.", "As a test of the program alone, VASP made r²SCAN+rVV10 single points on the same structures for 1099 steps of smaller fragments without spin. Its barriers differed from our DFT code's by a mean 0.004 eV (0.6% of their mean size), and by at most 0.03."], "outcome": "The top is a saddle that was converged on DFT's forces, with a negative curvature along its mode. DFT relaxations from its two sides gave the structures before and after it. Those could stop at 0.05 eV/Å, so either may be a shelf and no true minimum.", "top_above_the_reactants_eV": {"rev-vdW-DF2": 1.28, "r²SCAN+rVV10": 1.04, "optB88-vdW": 1.44, "RPBE": 1.72, "range": "0.68 eV, 50% of their mean size (0.40 eV without RPBE)"}, "reaction_energy_eV": {"rev-vdW-DF2": 0.14, "r²SCAN+rVV10": -0.14, "optB88-vdW": 0.32, "RPBE": 0.84, "range": "0.98 eV, 272% of their mean size (0.46 eV without RPBE)", "signs": "differ"}, "rates": {"about": "By transition-state theory, at kT/h over the highest in free energy of the top and the two sides, with no tunnelling, diffusion or count of equivalent paths. Where two fragments meet, a constant is per site, and is to be multiplied by both coverages. The adsorbate's atoms vibrate harmonically on a rigid slab, with imaginary modes and those under 50 cm⁻¹ raised to that, which understates the entropy of what is loosely bound.", "°C": [200, 300, 400], "forward": {"rev-vdW-DF2_zero_point_change_to_the_top_eV": -0.21, "rev-vdW-DF2_prefactor_over_the_top_at_300_°C_per_s": "6.9e+11", "log10_rate_constant_per_s": {"rev-vdW-DF2": [0.3, 2.4, 3.8], "r²SCAN+rVV10": [2.9, 4.5, 5.6], "optB88-vdW": [-1.3, 1.0, 2.6], "RPBE": [-4.3, -1.5, 0.5], "range": [7.2, 6.0, 5.1], "range_without_RPBE": [4.2, 3.5, 3.0]}}, "backward": {"rev-vdW-DF2_zero_point_change_to_the_top_eV": -0.09, "rev-vdW-DF2_prefactor_over_the_top_at_300_°C_per_s": "9.9e+12", "log10_rate_constant_per_s": {"rev-vdW-DF2": [1.8, 3.8, 5.2], "r²SCAN+rVV10": [1.4, 3.4, 4.8], "optB88-vdW": [2.1, 4.0, 5.3], "RPBE": [4.6, 6.1, 7.1], "range": [3.2, 2.7, 2.3], "range_without_RPBE": [0.7, 0.6, 0.5]}}}, "in_rev-vdW-DF2": {"apart": {"Ni(CH2CHCH2)*": "Ni to 3 Ni", "O*": "O to 3 Ni", "Ni(CH2CHCH)*": "Ni to 3 Ni; C to 2 Ni (×2); C to 1 Ni; H to 1 Ni", "OH*": "O to 3 Ni"}, "along_the_path": {"before": {"eV_against_the_top_on_the_structures_mesh": -1.21, "parting_C2–H3_Å": 1.1, "forming_H3–O10_Å": 3.71, "bonded": "Ni to 3 Ni; C to 1 Ni; O to 3 Ni"}, "top": {"eV_against_the_top_on_the_structures_mesh": 0.0, "parting_C2–H3_Å": 1.44, "forming_H3–O10_Å": 1.26, "bonded": "Ni to 3 Ni; C to 3 Ni; H to 1 Ni (×2); O to 3 Ni"}, "after": {"eV_against_the_top_on_the_structures_mesh": -0.71, "parting_C2–H3_Å": 2.68, "forming_H3–O10_Å": 0.98, "bonded": "Ni to 3 Ni; C to 3 Ni; H to 1 Ni; O to 2 Ni"}}, "at_the_top": {"bonds_to_the_slab_Å": {"Ni1–Ni(s)": [2.31, 2.31, 2.44], "C2–Ni(s)": [2.03, 2.07, 2.13], "H3–Ni(s)": [1.81], "H4–Ni(s)": [1.78], "O10–Ni(s)": [1.87, 1.88, 2.13]}, "own_bonds_Å": {"C2–H4": 1.16, "Ni1–C5": 2.07, "C2–C5": 1.47, "Ni1–C7": 1.99, "C5–C7": 1.42}, "bader_charge_e": -0.89, "bader_charges_e": {"Ni1": 0.25, "C2": -0.47, "C5": -0.08, "C7": -0.16, "O10": -0.95}, "work_function_eV": {"clean": 5.33, "with_it": 4.67}, "d_band_centre_of_the_bonded_atoms_when_clean_eV": -1.46, "moment_of_the_cell_μB": {"clean": 41.45, "with_it": 41.73}, "largest_move_of_a_slab_atom_Å": 0.12, "wavenumbers_cm-1": "1567i 82 93 122 176 188 236 274 329 365 404 420 468 543 654 742 831 902 936 1064 1137 1202 1241 1332 1357 1438 2395 3005 3021 3095", "structure_Å": "Ni1 0.00 0.00 1.83; C2 1.35 -2.44 1.56; H3 1.90 -3.76 1.75; H4 2.40 -2.01 1.78; C5 0.43 -1.89 2.56; H6 -0.50 -2.44 2.73; C7 0.76 -0.85 3.47; H8 1.79 -0.48 3.53; H9 0.13 -0.70 4.35; O10 2.70 -4.65 1.34; Ni(s) 1.29 0.47 -0.02; Ni(s) 0.02 -1.69 0.08; Ni(s) -1.27 0.44 -0.04; Ni(s) 2.52 -1.67 0.04; Ni(s) 1.18 -3.84 0.09; Ni(s) 3.82 -3.87 0.06; Ni(s) 2.48 -6.04 0.10"}}, "run_times": ["a search for a fragment's poses with the learned potential PET-MAD (73 atoms): 407 s on 16 vCPUs (AMD EPYC).", "a search for a step's saddles with the learned potential PET-MAD (74 atoms): 918 s on 16 vCPUs (Intel Xeon).", "rev-vdW-DF2 search for a saddle and its ends in our DFT code, with the learned potential PET-MAD choosing the steps, 2 runs (74 atoms): 2,364 to 4,459 s each on 16 vCPUs (Intel Xeon).", "rev-vdW-DF2 relaxation of a slab in our DFT code (64 atoms): 78 s on 16 vCPUs (AMD EPYC).", "rev-vdW-DF2 single point on a slab in our DFT code, with a search for lower electronic states, 3 runs (64 to 74 atoms): 145 to 377 s each on 16 vCPUs (AMD EPYC, Intel Xeon).", "r²SCAN+rVV10 single point on a slab in our DFT code, with a search for lower electronic states, 2 runs (64 to 74 atoms): 380 to 550 s each on 16 vCPUs (AMD EPYC, Intel Xeon).", "optB88-vdW single point on a slab in our DFT code, with a search for lower electronic states, 2 runs (64 to 74 atoms): 158 to 291 s each on 16 vCPUs (AMD EPYC).", "RPBE single point on a slab in our DFT code, with a search for lower electronic states, 2 runs (64 to 74 atoms): 204 to 316 s each on 16 vCPUs (Intel Xeon).", "searches for saddles and their ends with a learned potential, and not DFT (74 atoms): 19 s on one shared H100.", "rev-vdW-DF2 force constants of an adsorbate by finite differences in our DFT code, 2 runs (74 atoms): 801 to 992 s each on 16 vCPUs (AMD EPYC, Intel Xeon)."]}